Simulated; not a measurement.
{"formula": "PdIn6Ga2O8", "space_group": "Fm-3m", "property": "Seebeck coefficient against doping and temperature", "of": {"carriers": "holes"}, "method": {"name": "Boltzmann equation at a constant relaxation time, on r²SCAN's bands with spin–orbit coupling", "program": "The DFT code and BoltzTraP2 26.3.1", "known_error": "In our only tests with gaps over 1 eV in r²SCAN, on three oxides and TiCoSb, whose gaps reach 2.2 eV, it fell short of all 14 measured coefficients, typically by a third."}, "notes": ["BoltzTraP2 interpolated the bands from 79 k-points that symmetry leaves distinct, and misses further points near the edges by about 1 meV.", "Each mass is that of one parabolic band with as many holes and the same conductivity or Seebeck coefficient.", "While one sign of carrier conducts, the coefficient depends on how the relaxation time changes with energy, and not on its length. The second set of values has scattering in proportion to the density of states, which in doped crystals missed measurements by more, nearly always falling short, and sometimes had the wrong sign.", "Doping only moves the Fermi level in the static crystal's bands, which is crude at 10²¹ per cm³. Phonon drag and polarons are left out, and whether the crystal can be so doped or so heated isn't calculated.", "The remaining notes are on the crystal's structure and ground state.", "The gap of an oxide of Zn, Cd, In or tetravalent Sn in r²SCAN is often half the real one."], "caution": "Some of these results are doubtful; see the notes after them.", "structure": {"cell": {"a": 10.011}, "sites": [["Pd", "4a", 0, 0, 0], ["In", "24e", 0.2525, 0, 0], ["Ga", "8c", 0.25, 0.25, 0.25], ["O", "32f", 0.3587, 0.3587, 0.3587]], "relaxed_in": "r²SCAN", "starting_structure": "a guess, made by putting other elements into another crystal's structure, and relaxing or resizing it with learned potentials"}, "values": {"net_doping_per_cm3": [1e+18, 1e+19, 1e+20, 1e+21], "seebeck_coefficient_microvolt_per_K": {"300 K": [864, 666, 467, 268], "600 K": [887, 689, 490, 289], "900 K": [679, 691, 495, 294]}, "seebeck_coefficient_with_scattering_by_density_of_states_microvolt_per_K": {"300 K": [904, 707, 509, 318], "600 K": [945, 755, 556, 356], "900 K": [-736, 452, 564, 366]}, "conductivity_over_relaxation_time_1e18_per_ohm_m_s": {"300 K": [0.0044, 0.044, 0.44, 4.4], "600 K": [0.0047, 0.047, 0.47, 4.8], "900 K": [0.0054, 0.048, 0.48, 4.8]}, "undoped_seebeck_coefficient_microvolt_per_K": {"900 K": -588}, "undoped_seebeck_coefficient_with_scattering_by_density_of_states_microvolt_per_K": {"900 K": -590}, "undoped_conductivity_over_relaxation_time_1e18_per_ohm_m_s": {"900 K": 0.0094}, "undoped_carriers_of_each_sign_per_cm3": {"900 K": 7.2e+16}, "fermi_level_below_the_valence_band_top_eV": {"300 K": [-0.2, -0.14, -0.08, -0.02], "600 K": [-0.43, -0.32, -0.2, -0.07], "900 K": [-0.67, -0.5, -0.32, -0.13]}, "conductivity_mass_in_electron_masses": {"300 K": [6.4, 6.4, 6.4, 6.3], "600 K": [6.0, 6.0, 6.0, 5.9], "900 K": [5.9, 5.9, 5.9, 5.9]}, "seebeck_mass_in_electron_masses": {"300 K": [18, 18, 18, 17], "600 K": [11, 11, 11, 10], "900 K": [7.3, 7.3, 7.3, 6.9]}, "highest_power_factor_over_relaxation_time_1e10_W_per_m_K2_s": {"300 K": 32, "600 K": 40, "900 K": 41}, "doping_at_that_power_factor_per_cm3": {"300 K": 1e+21, "600 K": 1e+21, "900 K": 1e+21}, "seebeck_coefficient_at_that_power_factor_microvolt_per_K": {"300 K": 268, "600 K": 289, "900 K": 294}, "gap_of_these_bands_eV": 1.27}, "ground_state": {"method": "r²SCAN", "program": "dft", "energy_above_hull_meV_per_atom": 0, "magnetic_order": "none"}, "notes_on_the_results": {"notes": ["The undoped crystal's own electrons and holes change the coefficient by 10 μV/K or more up to 10¹⁸ per cm³ at 900 K, and the second set's often at heavier doping and lower temperature too. Those values hang on the gap, and on giving electrons and holes the same relaxation time. r²SCAN usually makes a gap too narrow. HSE06 gives these bands a gap of 1.86 eV.", "The holes are so heavy that they may hop rather than move in bands, which the calculation assumes.", "The bands have a gap of 1.27 eV, against a gap of 1.30 eV without spin–orbit coupling.", "Within 0.3 eV of their top, the valence bands have maxima at L (4 valleys), at L (4 valleys, 0.04 eV lower) and at Γ (one valley, 0.09 eV lower). Valleys with a barrier of under 15 meV between them count as one.", "The undoped values hang on the gap, and the coefficient above all on the assumption that electrons and holes have the same relaxation time. At 900 K they hold only for a perfect crystal, since a real one's defects can outnumber so few carriers. At 900 K the coefficient can be tens of μV/K off, since the sums count no state over 18 kT from the Fermi level. At 300 and 600 K the gap is too wide for the sums to give them.", "The highest power factor is sought among the dopings of 10¹⁷ to 10²¹ per cm³ that give the coefficient the carriers' own sign, and leave the Fermi level within 0.5 eV of the gap. At 300, 600 and 900 K it is still rising at one of those limits."]}, "run_times": {"this_property": ["r²SCAN+SOC single point with band energies, 3 runs (17 atoms, 4×4×4 k-mesh): from 7 s (bands at 16 k-points) to 32 s (bands at 79 k-points) on 16 vCPUs (AMD EPYC), summing to 51 s.", "BoltzTraP2, band interpolation and Boltzmann transport (17 atoms, 4 bands, 79 irreducible k-points): 3 s on 4 vCPUs (AMD EPYC).", "BoltzTraP2, band interpolation and search for valleys (17 atoms, 4 bands, 79 irreducible k-points): 2 s on 4 vCPUs (AMD EPYC).", "Together these used 14 vCPU-minutes."]}}